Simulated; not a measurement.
{"title": "A matched pair for the selective deposition of Mo: Mo(NtBu)₂(NMe₂)₂, with no inhibitor, on Mo(110) and on ZrO₂", "precursor": "Mo(NtBu)₂(NMe₂)₂ [bis(tert-butylimido)bis(dimethylamido)molybdenum]", "co-reactant": "H₂ [hydrogen]", "series": ["Selective deposition: each precursor, with no inhibitor, on two surfaces. The first is bare Mo(110), and the second is hydroxylated monoclinic ZrO₂(-111), with 4.5 bridging OH per nm²", "Selective deposition: Mo(NtBu)₂(NMe₂)₂ [bis(tert-butylimido)bis(dimethylamido)molybdenum], with no inhibitor, on two surfaces. The first is bare Mo(110), and the second is each member in turn"], "method": "Plane-wave PAW DFT, on periodic slabs. Learned potentials quenched any glass and proposed the poses and paths, and r²SCAN+rVV10 refined the lowest, so it gives the structures, bond lengths and charges. The other functionals' energies are single points on those structures, with hybrids only where the slab has a gap. A lower pose or path may exist, and only a few sorts of first reaction were searched.", "known_errors": "Such calculations failed our test of whether they predict a measured selectivity. A kinetic rule, which we fixed beforehand, turned their energies into a call of growth on one surface, on the other, or with no selectivity. It was right for 22 of 50 published cases (44%), where always saying “no selectivity” is right for 25. Of the 25 selective cases it got 6 and had 3 backwards, and it called 9 of the other 25 selective. Where all the functionals agreed it was right for 19 of 38. On 24 further cases it got 11, as does that same guess. This tests the slabs, the energies and that rule together, and says nothing of any one energy's accuracy. The simpler comparisons of rates that are given here weren't tested themselves, and neither they nor the methods' agreement should be read as a forecast of whether or where a film grows. Each surface is one small, ideal patch, which is taken to stay as it is. A rate is that of the most reactive site that was found, however scarce, so a face with few such sites can seem as reactive as one with many. Steps, grain boundaries, dirt, later reactions, the precursor's decomposition in the gas and the growth of nuclei are left out, so a ratio of first steps' rates isn't a film's selectivity. This method's transition states missed our check against measurements: r²SCAN+rVV10 put 18 of 19, mostly of small molecules on silicon and metals, lower against the gas than experiments do, and was off by 0.38 eV on average (76% of their mean size, or 3.7 decades in a rate at 250 °C), and rev-vdW-DF2 by 0.30 eV (59%). A second check judged r²SCAN+rVV10's mean errors by pass marks that we fixed beforehand. Its measurements are mostly of small molecules, and its desorptions mostly of weakly bound ones, near 200 K. The 55 free-energy barriers to desorption from metals were 22% off, mostly too high, which passes, but is no better than guessing one value for all (rev-vdW-DF2 was 30% off, mostly too low, and misses). Without Au and Ag r²SCAN+rVV10's error is 32%, which would miss. The 31 on bare oxides and graphite were 18% off, which passes (rev-vdW-DF2 was 29% off, and misses). The 20 prefactors of desorption were 1.5 decades off, mostly too high, which only just passes, but is no better than guessing one value for all. The 16 free-energy barriers to a first reaction on metals were 26% off, mostly too low, which misses (rev-vdW-DF2 was 26% off, mostly too low, and misses). The 14 free-energy barriers to a layer's decomposition on metals were 51% off, mostly too high, which misses, and is no better than guessing one value for all (rev-vdW-DF2 was 50% off, and misses). The worst was four times too high, in a perfect layer that left its fragments no free site, and 3 more layers gave no value. The 10 chances that a precursor reacts at a collision were 4.2 decades off, too high in 8, which misses, and is no better than guessing one value for all (rev-vdW-DF2 was 4.0 decades off, too high in 8, and misses). About half of those references are our estimates from the dose that saturates a face, whereas the calculation is for its best site. The 12 chances that H₂ or CH₄ reacts at a collision with a metal were 1.6 decades off, too high in 12, which passes (rev-vdW-DF2 was 1.0 decades off, too high in 10, and passes). The 43 full layers' densities were 27% off, which misses. On metals the outcome was right for 42 of 43 molecules that react on heating, and 18 of 27 that leave whole, which misses. Another 5 of its slowest cases hadn't ended. No rate was checked for a precursor of Mo, Ru or Hf, on a native oxide, or for any precursor on a layer.", "definitions": "Energies are electronic ones, in eV, with no zero-point term. A binding energy, a top and a reaction energy count from the surface and the molecule apart, and are negative where they lie lower. A reaction's top is its highest saddle, or what stands in for one, and its products may lie higher still. Its barrier is that top above the whole molecule's bound state, as it's given. No barrier was searched between that state and the gas or a path's start, so the desorption barrier is taken as the binding's size. A reaction's values are those of the site where its path was followed, and its product may lie lower at another. A table of the fastest reaction's rates takes each method's own fastest at each temperature. A star marks what is bound to the surface, and ·H a molecule or ligand that has taken up a hydrogen.", "rates": {"about": "Rates are by transition-state theory, from each named method's energies on r²SCAN+rVV10's structures, with a value for each temperature. The spread is the range of the methods' logarithms. rev-vdW-DF2 and optB88-vdW are close kin, so their agreement shows little. Gases are ideal, with their translation, rigid rotation, symmetry number and spin. Calculated vibrations are r²SCAN+rVV10's harmonic ones, of the whole molecule and of the surface's light atoms that it engages. A small imaginary one counts as real, and any under 50 cm⁻¹ is raised to that. Estimated vibrations come from a rule of ours, which turns a gas's rigid motions into soft vibrations and is fitted to calculated ones, so their prefactors are only typical ones. On 919 calculated states, most of them outside that fit, it misses the free energy's thermal part by 12% on average (about 13-fold in a rate at 280 °C), and by far more with bulky ligands, so it's shifted to match a like calculated state where there is one. Where H₂ meets a precursor's fragment, the estimate for a top or an added product is instead the median of the like calculated ones, which misses those by 7% on average. Every site is taken to cover 0.2 nm², to match the calculated one, to ignore its neighbours and to trap each molecule that strikes it while it's empty. Desorption follows from that by detailed balance. “At once” marks a constant over kT/h, about 10¹³ s⁻¹, where this theory fails and no spread is given. A reaction's rate is how fast an unreacted site is converted for good, if that were its only reaction. A product can fall back until its by-product leaves, or until a further step uses it up, which is assumed to take a second. Only the time that a site spends unreacted is counted, so a rate can exceed that step's. An H atom that splits off an arriving molecule on a metal is assumed not to return. The rate includes the wait for a molecule, so it can't exceed the collisions, and methods that all reach that limit may still differ on the barrier. Tunnelling, other conformers and a weakly bound molecule's free gliding are left out, so the spread isn't the whole error. These are single steps on an ideal face, and not rates of growth.", "celsius": [150, 250, 350], "pressures_Pa": {"precursor": 10, "co-reactant": 100}}, "surfaces": {"Mo(110)": {"is": "bare Mo(110)", "work_function_eV": {"r²SCAN+rVV10": 4.75}}, "ZrO₂": {"is": "hydroxylated monoclinic ZrO₂(-111), with 4.5 bridging OH per nm²", "note": "Every OH bridges two Zr, whereas half of those on the like face of HfO₂ are terminal, so the two differ in their sites as well as their cation.", "slab's_band_edges_from_the_vacuum_eV": {"r²SCAN+rVV10": {"highest_filled": -6.52, "lowest_empty": -2.09}, "HSE06-D3(BJ)": {"highest_filled": -7.22, "lowest_empty": -1.67}}}}, "precursor_on_the_clean_surfaces": {"Mo(110)": {"cell": "1.54 nm², 88 atoms before the gas, 3×3 k-points and 510 eV", "whole_molecule": {"held_by": "4 bonds between its N and the face's Mo and 4 bonds between its Mo and the face's Mo", "shortest_distances_Å": {"its N to the face's Mo": 1.97, "its Mo to the face's Mo": 2.65}, "its_most_stretched_bond": "Mo–N, by 18%", "bader_charge_of_the_bound_molecule_e": -1.7, "binding_energy_eV": {"r²SCAN+rVV10": -5.3, "rev-vdW-DF2": -4.66, "optB88-vdW": -4.65, "spread": "0.65 eV (12%)"}, "vibrations": "calculated", "desorption": {"log10_prefactor_per_second_at_250_C": 24.0, "log10_rate_constant_per_second": {"r²SCAN+rVV10": [-39.7, -27.5, -19.2], "rev-vdW-DF2": [-32.1, -21.3, -14.1], "optB88-vdW": [-31.9, -21.2, -14.0], "spread": [7.8, 6.3, 5.2]}}}, "fastest_reaction_by_r²SCAN+rVV10_at_250_C": {"equation": "Mo(NtBu)₂(NMe₂)₂ → Mo(NtBu)(NMe₂)₂* + NtBu*", "sort": "scission of its Mo–NtBu bond", "lengths_at_its_top_Å": {"Mo–N, parting": 3.67}, "bader_charge_of_the_gas's_atoms_at_its_end_e": -1.91, "barrier_eV": {"r²SCAN+rVV10": 0.47, "rev-vdW-DF2": 0.46, "optB88-vdW": 0.43, "spread": "0.04 eV (9%)"}, "reaction_energy_eV": {"r²SCAN+rVV10": -6.19, "rev-vdW-DF2": -5.48, "optB88-vdW": -5.5, "spread": "0.71 eV (11%)"}, "vibrations": "calculated", "log10_prefactor_per_second_at_250_C": 13.8}, "log10_rate_of_the_fastest_reaction_per_site_per_second": {"r²SCAN+rVV10": [4.2, 4.1, 4.1], "rev-vdW-DF2": [4.2, 4.1, 4.1], "optB88-vdW": [4.2, 4.1, 4.1], "spread": [0.0, 0.0, 0.0]}, "other_reactions": [{"equation": "Mo(NtBu)₂(NMe₂)₂ → Mo(NtBu)₂(NMe₂)* + NMe₂*", "doubts": ["Some of these results are doubtful; see the notes after them."], "r²SCAN+rVV10": {"reaction_energy_eV": -5.79}, "notes_on_the_results": {"doubts": ["Its reaction energy is that of a lower form of the product, to which no way was calculated."]}}, {"equation": "Mo(NtBu)₂(NMe₂)₂ → C₁₂H₂₉MoN₄* + H*, by C–H scission", "doubts": ["Some of these results are doubtful; see the notes after them."], "r²SCAN+rVV10": {"reaction_energy_eV": -6.25}, "notes_on_the_results": {"doubts": ["Another proposed path, which might be lower, came to nothing in DFT.", "Its reaction energy is that of a lower form of the product, to which no way was calculated."]}}]}, "ZrO₂": {"cell": "1.33 nm², 126 atoms before the gas, 1×1 k-points and 540 eV", "doubts": ["Some of these results are doubtful; see the notes after them."], "whole_molecule": {"held_by": "2 bonds between its N and the face's Zr, 2 bonds between its Mo and the face's O and 1 hydrogen bond between its N and the face's H", "shortest_distances_Å": {"its N to the face's Zr": 2.4, "its Mo to the face's O": 2.29, "its N to the face's H": 1.72}, "its_most_stretched_bond": "Mo–N, by 11%", "bader_charge_of_the_bound_molecule_e": 0.06, "binding_energy_eV": {"r²SCAN+rVV10": -2.23, "rev-vdW-DF2": -1.67, "optB88-vdW": -2.1, "HSE06-D3(BJ)": -2.44, "ωB97M-V": -2.48, "spread": "0.81 eV (36%)"}, "vibrations": "calculated", "desorption": {"log10_prefactor_per_second_at_250_C": 24.5, "log10_rate_constant_per_second": {"r²SCAN+rVV10": [-0.4, 4.4, 7.6], "rev-vdW-DF2": [6.3, 9.8, 12.1], "optB88-vdW": [1.1, 5.6, 8.6], "HSE06-D3(BJ)": [-2.8, 2.4, 5.9], "ωB97M-V": [-3.4, 2.0, 5.6], "spread": [9.7, 7.8, 6.5]}}}, "fastest_reaction_by_r²SCAN+rVV10_at_250_C": {"equation": "O–H* + Mo(NtBu)₂(NMe₂)₂ → O–Mo(NtBu)₂(NMe₂)* + HNMe₂", "sort": "exchange of its NMe₂ with the face's O–H", "lengths_at_its_top_Å": {"O–H, parting": 1.23, "H–N, forming": 1.22, "Mo–O, forming": 2.15}, "barrier_eV": {"r²SCAN+rVV10": 0.65, "rev-vdW-DF2": 0.55, "optB88-vdW": 0.56, "HSE06-D3(BJ)": 0.82, "ωB97M-V": 0.92, "spread": "0.37 eV (57%)"}, "reaction_energy_with_the_by_product_in_the_gas_eV": {"r²SCAN+rVV10": -1.45, "rev-vdW-DF2": -1.06, "optB88-vdW": -1.42, "HSE06-D3(BJ)": -1.56, "ωB97M-V": -1.65, "spread": "0.59 eV (41%)"}, "the_same_with_the_product_settled_to_a_lower_form_which_the_rates_do_not_use_eV": {"r²SCAN+rVV10": -1.63, "rev-vdW-DF2": -1.22, "optB88-vdW": -1.55, "HSE06-D3(BJ)": -1.73, "ωB97M-V": -1.79, "spread": "0.57 eV (35%)"}, "desorption_barrier_of_the_by_product_eV": {"r²SCAN+rVV10": 0.14, "rev-vdW-DF2": 0.08, "optB88-vdW": 0.17, "HSE06-D3(BJ)": 0.08, "ωB97M-V": -0.02, "spread": "0.19 eV (136%)"}, "vibrations": "calculated", "log10_prefactor_per_second_at_250_C": 13.2, "notes_on_the_results": {"doubts": ["A path with a saddle 0.46 eV lower was passed over, for its poorer product or its other stages."]}}, "log10_rate_of_the_fastest_reaction_per_site_per_second": {"r²SCAN+rVV10": [4.1, 4.1, 3.9], "rev-vdW-DF2": [4.0, 2.3, 0.8], "optB88-vdW": [4.2, 4.1, 3.9], "HSE06-D3(BJ)": [3.3, 4.1, 4.0], "ωB97M-V": [2.6, 4.0, 4.0], "spread": [1.6, 1.8, 3.2]}, "other_reactions": [{"equation": "O–H* + Mo(NtBu)₂(NMe₂)₂ → O–Mo(NtBu)(NHtBu)(NMe₂)₂*", "doubts": ["Some of these results are doubtful; see the notes after them."], "r²SCAN+rVV10": {"reaction_energy_eV": -1.92}, "notes_on_the_results": {"doubts": ["At 250 °C its product mostly falls back.", "Its product is only a shoulder just past the saddle, and no settled form of it was found."]}}], "notes_on_the_results": {"doubts": ["The face has rearranged under the bound molecule, in that 1 of its Zr–O bonds parted. The binding includes that, and no barrier to it was searched for."]}}}, "co_reactant_on_the_clean_surface": {"Mo(110)": {"cell": "1.12 nm², 64 atoms before the gas, 3×3 k-points and 510 eV", "whole_molecule": {"held_by": "2 bonds between its H and the face's Mo", "shortest_distances_Å": {"its H to the face's Mo": 1.88}, "its_most_stretched_bond": "H–H, by 17%", "bader_charge_of_the_bound_molecule_e": -0.17, "binding_energy_eV": {"r²SCAN+rVV10": -0.5, "rev-vdW-DF2": -0.4, "optB88-vdW": -0.35, "spread": "0.15 eV (30%)"}, "vibrations": "calculated", "desorption": {"log10_prefactor_per_second_at_250_C": 14.5, "log10_rate_constant_per_second": {"r²SCAN+rVV10": [9.2, 10.2, 10.9], "rev-vdW-DF2": [10.3, 11.1, 11.7], "optB88-vdW": [10.9, 11.6, 12.1], "spread": [1.7, 1.4, 1.2]}}}, "fastest_reaction_by_r²SCAN+rVV10_at_250_C": {"equation": "H₂ → H* + H*", "sort": "scission of its H–H bond", "lengths_at_its_top_Å": {"H–H, parting": 1.06}, "bader_charge_of_the_gas's_atoms_at_its_end_e": -0.98, "barrier_eV": {"r²SCAN+rVV10": 0.05, "rev-vdW-DF2": 0.07, "optB88-vdW": 0.08, "spread": "0.03 eV"}, "top_eV": {"r²SCAN+rVV10": -0.45, "rev-vdW-DF2": -0.34, "optB88-vdW": -0.27, "spread": "0.18 eV (40%)"}, "reaction_energy_eV": {"rev-vdW-DF2": -1.41, "optB88-vdW": -1.33}, "vibrations": "calculated"}, "log10_rate_of_the_fastest_reaction_per_site_per_second": {"r²SCAN+rVV10": [6.3, 6.2, 6.2], "rev-vdW-DF2": [6.3, 6.2, 6.1], "optB88-vdW": [6.2, 6.2, 6.1], "spread": [0.1, 0.0, 0.1]}}}, "co_reactant_on_what_the_precursor_leaves_at_250_C": {"ZrO₂": {"the_fragment": "It's the product of O–H* + Mo(NtBu)₂(NMe₂)₂ → O–Mo(NtBu)₂(NMe₂)* + HNMe₂. The fragment is taken as given. By r²SCAN+rVV10 at 250 °C and 10 Pa it forms at 10^4.1 s⁻¹ for each site. An atom that is called the face's may be the fragment's.", "cell": "1.33 nm², 163 atoms before the gas, 1×1 k-points and 540 eV", "doubts": ["Some of these results are doubtful; see the notes after them."], "whole_molecule": {"held_by": "no bond or hydrogen bond, going by distances", "shortest_distances_Å": {"its H to the face's H": 2.15}, "bader_charge_of_the_bound_molecule_e": 0.0, "binding_energy_eV": {"r²SCAN+rVV10": -0.09, "rev-vdW-DF2": -0.09, "optB88-vdW": -0.12, "HSE06-D3(BJ)": -0.12, "ωB97M-V": -0.11, "spread": "0.03 eV"}, "vibrations": "calculated", "desorption": {"log10_prefactor_per_second_at_250_C": 13.0, "log10_rate_constant_per_second": {"r²SCAN+rVV10": ["at once", 13.0, 13.0], "rev-vdW-DF2": ["at once", 13.0, 13.0], "optB88-vdW": [12.7, 12.7, 12.8], "HSE06-D3(BJ)": [12.6, 12.7, 12.7], "ωB97M-V": [12.8, 12.8, 12.8], "spread": [null, 0.3, 0.3]}}}, "fastest_reaction_by_r²SCAN+rVV10_at_250_C": {"equation": "Mo(NtBu)₂(NMe₂)* + H₂ → MoH(NtBu)₂* + HNMe₂", "sort": "transfer of its hydrogen to the fragment's NMe₂", "lengths_at_its_top_Å": {"H–H, parting": 0.92, "H–N, forming": 1.44, "Mo–H, forming": 1.88}, "barrier_eV": {"rev-vdW-DF2": 1.65, "optB88-vdW": 1.71, "HSE06-D3(BJ)": 1.73, "ωB97M-V": 1.95}, "top_eV": {"rev-vdW-DF2": 1.57, "optB88-vdW": 1.6, "HSE06-D3(BJ)": 1.61, "ωB97M-V": 1.84}, "reaction_energy_with_the_by_product_in_the_gas_eV": {"r²SCAN+rVV10": 0.86, "rev-vdW-DF2": 0.77, "optB88-vdW": 0.94, "HSE06-D3(BJ)": 0.74, "ωB97M-V": 0.8, "spread": "0.20 eV (23%)"}, "desorption_barrier_of_the_by_product_eV": {"r²SCAN+rVV10": 0.91, "rev-vdW-DF2": 0.78, "optB88-vdW": 0.96, "HSE06-D3(BJ)": 0.94, "ωB97M-V": 0.99, "spread": "0.21 eV (23%)"}, "vibrations": "calculated", "log10_prefactor_per_second_at_250_C": 10.6}, "log10_rate_of_the_fastest_reaction_per_site_per_second": {"rev-vdW-DF2": [-15.9, -12.2, -9.6], "optB88-vdW": [-16.3, -12.5, -9.9], "HSE06-D3(BJ)": [-15.9, -12.4, -10.0], "ωB97M-V": [-18.5, -14.3]}, "other_reactions": [{"equation": "Mo(NtBu)₂(NMe₂)* + H₂ → MoH(NtBu)(NHtBu)(NMe₂)*", "r²SCAN+rVV10": {"reaction_energy_eV": 0.17}}], "notes_on_the_results": {"doubts": ["D3's coefficients for Mo switch near these structures, by a step of about 0.14 eV for each such atom, so HSE06-D3(BJ)'s values are less sure."]}}}, "comparison": {"about": "These are calculated steps on ideal slabs, and no forecast of whether or where a film grows, even where the methods agree. A rule that we built on such steps called 22 of 50 published cases of selective deposition rightly (44%), where always saying “no selectivity” gets 25. What follows comes from the same states as the rates above. The precursor's uptake is how often an empty site gains it for at least a second. Where the bound molecule stays that long, every collision is assumed to count, less any that a calculated saddle before that state turns back. Otherwise it's the collisions times the chance of its likeliest reaction that leaves its central atom there. It has a range where a product can fall back or carry that atom off, or where the whole molecule, if it ignored its neighbours, would fill most sites but leaves within a second, as the further step that uses that state up takes a second or no time. Where r²SCAN+rVV10 has a by-product leave within that second, its calculated exit is the further step, and gives no range.", "log10_of_the_precursor's_uptake_on_Mo(110)_over_that_on_ZrO₂": {"r²SCAN+rVV10": [0.0, 0.0, 0.2], "rev-vdW-DF2": [0.2, "0.2 to 1.9", "1.9 to 3.3"], "optB88-vdW": [0.0, 0.0, 0.2], "spread": [0.2, 1.9, 3.1]}, "at_250_C": "By r²SCAN+rVV10, on Mo(110) the precursor binds by 5.3 eV and stays, and is assumed to be taken up at every collision, which is an upper limit, as any barrier on its way in is left out. On ZrO₂ the precursor is taken up by reacting (O–H* + Mo(NtBu)₂(NMe₂)₂ → O–Mo(NtBu)₂(NMe₂)* + HNMe₂), at about 10^4 s⁻¹. Its calculated uptake is within tenfold on the two by r²SCAN+rVV10 and optB88-vdW, but left undecided between the two by rev-vdW-DF2. It's over 1 s⁻¹ on both by all 3 methods."}}